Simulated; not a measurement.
{"material": "NiAl(110) on Ni₂B(112) (CuAl₂ structure)", "family": "metal films on borides", "design": {"metal": "NiAl(110)", "substrate": "Ni2B(112)"}, "interface": "NiAl(110) on Ni₂B(112) (CuAl₂ structure)", "metal_structure": "caesium chloride", "model": "A clean film on a clean face, at 0 K. It is strained to a common cell with at least six of its atoms to a layer, and never to a smaller one or a multiple of that, even where the two lattices match, so it usually meets the face at many different sites. The work of adhesion is the work to part them, or twice the metal's surface energy if that is less. The contact angle follows from it by the Young–Dupré equation.", "method": "r²SCAN+rVV10 with PAW at 450 eV, in the DFT code. The learned potential PET-MAD searched for the face's reconstruction and the film's placing, and DFT relaxed the lowest that it found, with the ceramic's lower half held and the film's outer layers rigid. There is no dipole correction. Each material's crystal and surface energy, and an insulator's band edges, were calculated once beforehand, and aren't among this design's timed runs.", "check_against_measurements": {"summary": "The work of adhesion was compared with published wetting, mostly read at second hand (Samsonov 1973, Passerone 2006 and 2007, and others). Nearly all is of liquid drops, whose works were divided by 0.78, the median ratio of the liquids' measured tensions to the calculated surface energies. On 18 pairs, changes were 1.21 J/m² off, against 1.36 for predicting none. All 18 were calculated to wet fully, though 13 were measured at over 90°, perhaps on oxidised faces. Each value is then twice the metal's surface energy, whatever the substrate. With one disputed pair, Cu on TiB₂, the method is no better than predicting no change. The height is unchecked. Those pairs are all on TiB₂, ZrB₂ and HfB₂, so the other borides are unchecked, as are films of Sb, Bi and compounds.", "properties": {"work of adhesion": {"bar": "missed, with an error in a change of 1.21 J/m² where at most 0.45 was allowed, and 55% of signs right where 80% were needed", "least_change_taken_as_resolved": "1.3 J/m²"}}}, "warnings": ["The film is perfectly ordered, and none of its elements is let gather at a face. Its contact angle is only formal."], "work_of_adhesion_J_per_m2": 3.57, "work_to_part_J_per_m2": 3.57, "work_to_part_before_sides_relax_J_per_m2": 4.57, "work_to_part_by_PET_MAD_J_per_m2": 2.92, "given_back_as_sides_relax_J_per_m2": {"film": 0.81, "ceramic": 0.19}, "contact_angle_degrees": 38, "metal_surface_energy_J_per_m2": 2.0, "ceramic_surface_energy_mean_of_both_faces_J_per_m2": 2.88, "first_layer_above_highest_ceramic_atom_angstrom": 1.56, "first_layer_to_nearest_ceramic_atom": {"Al–Ni": {"least_angstrom": 2.21, "mean_angstrom": 2.34, "film_atoms": 10, "film_atoms_near_the_least": 10, "near_means_within_angstrom": 0.35}, "Al–B": {"least_angstrom": 2.29, "mean_angstrom": 2.62, "film_atoms": 10, "film_atoms_near_the_least": 6, "near_means_within_angstrom": 0.35}, "Ni–Ni": {"least_angstrom": 2.24, "mean_angstrom": 2.39, "film_atoms": 10, "film_atoms_near_the_least": 10, "near_means_within_angstrom": 0.35}, "Ni–B": {"least_angstrom": 2.07, "mean_angstrom": 2.49, "film_atoms": 10, "film_atoms_near_the_least": 6, "near_means_within_angstrom": 0.35}}, "in_the_top_angstrom_of_a_cell_of_the_bare_face": "3 Ni and 2 B", "area_angstrom2": 113.1, "film_principal_strains": [-0.0016, -0.0192], "angle_as_laid_between_film_shortest_in_plane_bond_and_face_shortest_repeat_degrees": 25.0, "k_mesh": [3, 2, 1], "crystals": ["Ni₂B is indexed in I4/mcm, with a = 4.919 Å, c = 4.199 Å, as DFT relaxed it. It started from the Crystallography Open Database's entry 1511265, which PET-MAD relaxed first.", "NiAl is indexed in Pm-3m, with a = 2.857 Å, as DFT relaxed it. It started from the Crystallography Open Database's entry 9008802, which PET-MAD relaxed first."], "structure_relaxed_by_PET_MAD": {"cell_angstrom": [[-6.957, 4.063, 0.0], [-6.957, -12.189, 0.0], [0.0, 0.0, 27.008]], "elements": ["Ni", "Ni", "Ni", "Ni", "Ni", "Ni", "Ni", "Ni", "B", "B", "B", "B", "Ni", "Ni", "Ni", "Ni", "B", "B", "B", "B", "Ni", "Ni", "Ni", "Ni", "Ni", "Ni", "Ni", "Ni", "Ni", "Ni", "Ni", "Ni", "Ni", "Ni", "Ni", "Ni", "B", "B", "B", "B", "B", "B", "B", "B", "Ni", "Ni", "Ni", "Ni", "Ni", "Ni", "Ni", "Ni", "Ni", "Ni", "Ni", "Ni", "Ni", "Ni", "Ni", "Ni", "B", "B", "B", "B", "B", "B", "B", "B", "Ni", "Ni", "Ni", "Ni", "Ni", "Ni", "Ni", "Ni", "Ni", "Ni", "Ni", "Ni", "Ni", "Ni", "Ni", "Ni", "B", "B", "B", "B", "B", "B", "B", "B", "Ni", "Ni", "Ni", "Ni", "Ni", "Ni", "Ni", "Ni", "Ni", "Ni", "Ni", "Ni", "B", "B", "B", "B", "Ni", "Ni", "Ni", "Ni", "B", "B", "B", "B", "Ni", "Ni", "Ni", "Ni", "Al", "Al", "Al", "Al", "Al", "Al", "Al", "Al", "Al", "Al", "Ni", "Ni", "Ni", "Ni", "Ni", "Ni", "Ni", "Ni", "Ni", "Ni", "Al", "Al", "Al", "Al", "Al", "Al", "Al", "Al", "Al", "Al", "Ni", "Ni", "Ni", "Ni", "Ni", "Ni", "Ni", "Ni", "Ni", "Ni", "Al", "Al", "Al", "Al", "Al", "Al", "Al", "Al", "Al", "Al", "Ni", "Ni", "Ni", "Ni", "Ni", "Ni", "Ni", "Ni", "Ni", "Ni", "Al", "Al", "Al", "Al", "Al", "Al", "Al", "Al", "Al", "Al", "Ni", "Ni", "Ni", "Ni", "Ni", "Ni", "Ni", "Ni", "Ni", "Ni"], "positions_angstrom": [[-8.696, -7.44, 5.5], [-8.696, -3.377, 5.5], [-1.74, 0.686, 5.5], [-8.696, 0.686, 5.5], [-10.957, -4.5, 6.013], [-4.0, -4.5, 6.013], [-10.957, -8.563, 6.013], [-4.0, -0.437, 6.013], [-10.349, -6.485, 6.047], [-10.349, -2.422, 6.047], [-3.392, 1.641, 6.047], [-3.392, -2.422, 6.047], [-6.436, -8.563, 6.013], [-6.436, -4.5, 6.013], [-6.436, 3.626, 6.013], [-6.436, -0.437, 6.013], [-7.044, -6.485, 6.047], [-7.044, -2.422, 6.047], [-7.044, -10.548, 6.047], [-7.044, 1.641, 6.047], [-8.696, -5.398, 6.594], [-8.696, -1.335, 6.594], [-8.696, -9.461, 6.594], [-1.74, -1.335, 6.594], [-12.175, -6.487, 6.922], [-5.218, -6.487, 6.922], [-5.218, 1.639, 6.922], [-5.218, -2.424, 6.922], [-7.523, -7.452, 7.808], [-7.523, -3.39, 7.808], [-7.523, -11.515, 7.808], [-7.523, 0.673, 7.808], [-9.87, -7.452, 7.808], [-9.87, -3.39, 7.808], [-2.913, 0.673, 7.808], [-2.913, -3.39, 7.808], [-6.936, -5.427, 7.744], [-6.936, -1.365, 7.744], [-6.936, -9.49, 7.744], [-6.936, 2.698, 7.744], [-10.457, -5.427, 7.745], [-3.5, -5.427, 7.745], [-10.457, -9.49, 7.745], [-3.5, -1.364, 7.745], [-5.218, -8.464, 8.351], [-5.218, -4.402, 8.351], [-12.174, -8.464, 8.351], [-5.218, -0.339, 8.351], [-8.696, -5.355, 8.962], [-8.696, -1.292, 8.962], [-8.696, -9.418, 8.962], [-1.739, -1.292, 8.962], [-11.001, -6.359, 9.569], [-4.044, -6.359, 9.569], [-4.044, 1.766, 9.569], [-4.044, -2.297, 9.569], [-6.39, -10.422, 9.569], [-6.39, -6.36, 9.569], [-6.39, 1.766, 9.569], [-6.39, -2.297, 9.569], [-10.435, -4.328, 9.569], [-3.478, -4.328, 9.569], [-10.435, -8.391, 9.569], [-3.478, -0.265, 9.569], [-6.956, -4.328, 9.569], [-6.956, -0.265, 9.569], [-6.956, -8.391, 9.569], [-6.956, 3.798, 9.569], [-8.705, -7.372, 10.168], [-8.7, -3.302, 10.161], [-1.738, 0.769, 10.182], [-8.7, 0.764, 10.166], [-5.212, -8.392, 10.78], [-5.221, -4.21, 10.777], [-12.164, -8.256, 10.807], [-5.217, -0.221, 10.763], [-7.525, -5.261, 11.349], [-7.532, -1.197, 11.346], [-7.471, -9.344, 11.416], [-7.521, 2.869, 11.344], [-9.897, -5.272, 11.404], [-9.889, -1.177, 11.346], [-9.888, -9.29, 11.393], [-2.926, -1.191, 11.36], [-6.933, -7.327, 11.388], [-6.954, -3.206, 11.402], [-6.938, -11.354, 11.391], [-6.937, 0.836, 11.412], [-10.491, -7.252, 11.497], [-10.446, -3.243, 11.384], [-3.492, 0.853, 11.412], [-3.5, -3.193, 11.425], [-12.231, -6.242, 12.301], [-5.22, -6.278, 11.933], [-5.212, 1.866, 11.969], [-5.22, -2.167, 12.16], [-8.677, -7.307, 12.521], [-8.688, -3.28, 12.531], [-1.757, 0.885, 12.546], [-8.685, 0.84, 12.545], [-10.852, -4.128, 13.302], [-3.98, -4.105, 13.233], [-10.981, -8.2, 13.337], [-4.034, -0.113, 13.214], [-10.358, -6.212, 13.207], [-10.49, -2.122, 13.067], [-3.463, 1.943, 13.203], [-3.404, -2.123, 13.201], [-6.377, -8.204, 13.321], [-6.377, -4.119, 13.18], [-13.46, -8.224, 13.23], [-6.463, -0.137, 13.22], [-6.924, -6.218, 13.074], [-7.071, -2.154, 13.148], [-6.992, -10.286, 13.554], [-6.968, 1.898, 13.133], [-8.579, -5.317, 13.71], [-8.788, -1.233, 13.593], [-8.656, -9.273, 13.662], [-1.73, -1.158, 13.606], [-11.762, -4.572, 15.379], [-14.792, -3.028, 15.15], [-12.63, -7.402, 15.252], [-16.91, -5.12, 15.462], [-14.288, -9.669, 15.431], [-17.805, -7.685, 15.485], [-15.772, -12.012, 15.382], [-19.223, -10.158, 14.688], [-17.07, -14.472, 15.361], [-20.71, -12.597, 15.455], [-12.246, -2.097, 14.34], [-9.284, -4.454, 15.666], [-14.015, -5.263, 15.474], [-10.288, -6.709, 15.226], [-15.268, -7.376, 15.192], [-12.178, -10.171, 14.33], [-16.964, -9.93, 15.44], [-13.323, -12.026, 15.586], [-18.246, -12.25, 15.585], [-14.566, -14.353, 15.444], [-13.363, -3.791, 17.451], [-9.886, -5.809, 17.48], [-14.757, -6.236, 17.456], [-11.251, -8.196, 17.516], [-16.096, -8.643, 17.392], [-12.601, -10.63, 17.382], [-17.512, -11.067, 17.49], [-14.039, -13.133, 17.496], [-18.949, -13.58, 17.392], [-15.407, -15.517, 17.498], [-10.907, -3.566, 17.495], [-14.432, -1.58, 17.46], [-12.313, -6.017, 17.337], [-15.779, -3.964, 17.355], [-13.67, -8.408, 17.447], [-17.15, -6.398, 17.492], [-15.044, -10.866, 17.435], [-18.546, -8.852, 17.47], [-16.501, -13.303, 17.477], [-19.95, -11.289, 17.413], [-11.605, -4.784, 19.487], [-15.083, -2.752, 19.487], [-12.996, -7.222, 19.487], [-16.474, -5.19, 19.487], [-14.387, -9.659, 19.487], [-17.866, -7.628, 19.487], [-15.779, -12.097, 19.487], [-19.257, -10.066, 19.487], [-17.17, -14.535, 19.487], [-20.648, -12.503, 19.487], [-12.648, -2.549, 19.487], [-9.17, -4.581, 19.487], [-14.04, -4.987, 19.487], [-10.561, -7.018, 19.487], [-15.431, -7.425, 19.487], [-11.952, -9.456, 19.487], [-16.822, -9.862, 19.487], [-13.344, -11.894, 19.487], [-18.213, -12.3, 19.487], [-14.735, -14.331, 19.487], [-13.344, -3.768, 21.508], [-9.866, -5.799, 21.508], [-14.735, -6.206, 21.508], [-11.257, -8.237, 21.508], [-16.126, -8.643, 21.508], [-12.648, -10.675, 21.508], [-17.518, -11.081, 21.508], [-14.04, -13.113, 21.508], [-18.909, -13.519, 21.508], [-15.431, -15.55, 21.508], [-10.909, -3.565, 21.508], [-14.387, -1.534, 21.508], [-12.3, -6.003, 21.508], [-15.779, -3.971, 21.508], [-13.692, -8.44, 21.508], [-17.17, -6.409, 21.508], [-15.083, -10.878, 21.508], [-18.561, -8.847, 21.508], [-16.474, -13.316, 21.508], [-19.952, -11.284, 21.508]]}, "structure_relaxed_by_DFT": {"cell_angstrom": [[-6.957, 4.063, 0.0], [-6.957, -12.189, 0.0], [0.0, 0.0, 27.008]], "elements": ["Ni", "Ni", "Ni", "Ni", "Ni", "Ni", "Ni", "Ni", "B", "B", "B", "B", "Ni", "Ni", "Ni", "Ni", "B", "B", "B", "B", "Ni", "Ni", "Ni", "Ni", "Ni", "Ni", "Ni", "Ni", "Ni", "Ni", "Ni", "Ni", "Ni", "Ni", "Ni", "Ni", "B", "B", "B", "B", "B", "B", "B", "B", "Ni", "Ni", "Ni", "Ni", "Ni", "Ni", "Ni", "Ni", "Ni", "Ni", "Ni", "Ni", "Ni", "Ni", "Ni", "Ni", "B", "B", "B", "B", "B", "B", "B", "B", "Ni", "Ni", "Ni", "Ni", "Ni", "Ni", "Ni", "Ni", "Ni", "Ni", "Ni", "Ni", "Ni", "Ni", "Ni", "Ni", "B", "B", "B", "B", "B", "B", "B", "B", "Ni", "Ni", "Ni", "Ni", "Ni", "Ni", "Ni", "Ni", "Ni", "Ni", "Ni", "Ni", "B", "B", "B", "B", "Ni", "Ni", "Ni", "Ni", "B", "B", "B", "B", "Ni", "Ni", "Ni", "Ni", "Al", "Al", "Al", "Al", "Al", "Al", "Al", "Al", "Al", "Al", "Ni", "Ni", "Ni", "Ni", "Ni", "Ni", "Ni", "Ni", "Ni", "Ni", "Al", "Al", "Al", "Al", "Al", "Al", "Al", "Al", "Al", "Al", "Ni", "Ni", "Ni", "Ni", "Ni", "Ni", "Ni", "Ni", "Ni", "Ni", "Al", "Al", "Al", "Al", "Al", "Al", "Al", "Al", "Al", "Al", "Ni", "Ni", "Ni", "Ni", "Ni", "Ni", "Ni", "Ni", "Ni", "Ni", "Al", "Al", "Al", "Al", "Al", "Al", "Al", "Al", "Al", "Al", "Ni", "Ni", "Ni", "Ni", "Ni", "Ni", "Ni", "Ni", "Ni", "Ni"], "positions_angstrom": [[-8.696, -7.44, 5.5], [-8.696, -3.377, 5.5], [-1.74, 0.686, 5.5], [-8.696, 0.686, 5.5], [-10.957, -4.5, 6.013], [-4.0, -4.5, 6.013], [-10.957, -8.563, 6.013], [-4.0, -0.437, 6.013], [-10.349, -6.485, 6.047], [-10.349, -2.422, 6.047], [-3.392, 1.641, 6.047], [-3.392, -2.422, 6.047], [-6.436, -8.563, 6.013], [-6.436, -4.5, 6.013], [-6.436, 3.626, 6.013], [-6.436, -0.437, 6.013], [-7.044, -6.485, 6.047], [-7.044, -2.422, 6.047], [-7.044, -10.548, 6.047], [-7.044, 1.641, 6.047], [-8.696, -5.398, 6.594], [-8.696, -1.335, 6.594], [-8.696, -9.461, 6.594], [-1.74, -1.335, 6.594], [-12.175, -6.487, 6.922], [-5.218, -6.487, 6.922], [-5.218, 1.639, 6.922], [-5.218, -2.424, 6.922], [-7.523, -7.452, 7.808], [-7.523, -3.39, 7.808], [-7.523, -11.515, 7.808], [-7.523, 0.673, 7.808], [-9.87, -7.452, 7.808], [-9.87, -3.39, 7.808], [-2.913, 0.673, 7.808], [-2.913, -3.39, 7.808], [-6.936, -5.427, 7.744], [-6.936, -1.365, 7.744], [-6.936, -9.49, 7.744], [-6.936, 2.698, 7.744], [-10.457, -5.427, 7.745], [-3.5, -5.427, 7.745], [-10.457, -9.49, 7.745], [-3.5, -1.364, 7.745], [-5.218, -8.464, 8.351], [-5.218, -4.402, 8.351], [-12.174, -8.464, 8.351], [-5.218, -0.339, 8.351], [-8.696, -5.355, 8.962], [-8.696, -1.292, 8.962], [-8.696, -9.418, 8.962], [-1.739, -1.292, 8.962], [-11.001, -6.359, 9.569], [-4.044, -6.359, 9.569], [-4.044, 1.766, 9.569], [-4.044, -2.297, 9.569], [-6.39, -10.422, 9.569], [-6.39, -6.36, 9.569], [-6.39, 1.766, 9.569], [-6.39, -2.297, 9.569], [-10.435, -4.328, 9.569], [-3.478, -4.328, 9.569], [-10.435, -8.391, 9.569], [-3.478, -0.265, 9.569], [-6.956, -4.328, 9.569], [-6.956, -0.265, 9.569], [-6.956, -8.391, 9.569], [-6.956, 3.798, 9.569], [-8.703, -7.369, 10.161], [-8.703, -3.303, 10.151], [-1.738, 0.764, 10.174], [-8.7, 0.766, 10.166], [-5.212, -8.392, 10.774], [-5.219, -4.228, 10.759], [-12.17, -8.275, 10.794], [-5.22, -0.224, 10.755], [-7.526, -5.281, 11.333], [-7.531, -1.207, 11.324], [-7.481, -9.356, 11.396], [-7.532, 2.851, 11.324], [-9.887, -5.289, 11.384], [-9.881, -1.191, 11.316], [-9.874, -9.318, 11.369], [-2.929, -1.208, 11.348], [-6.939, -7.337, 11.356], [-6.957, -3.224, 11.368], [-6.947, -11.355, 11.388], [-6.948, 0.82, 11.374], [-10.467, -7.286, 11.438], [-10.438, -3.253, 11.347], [-3.495, 0.83, 11.373], [-3.493, -3.217, 11.391], [-12.205, -6.247, 12.256], [-5.219, -6.278, 11.935], [-5.22, 1.854, 11.966], [-5.217, -2.178, 12.121], [-8.677, -7.313, 12.506], [-8.686, -3.295, 12.502], [-1.774, 0.854, 12.526], [-8.696, 0.835, 12.535], [-10.865, -4.13, 13.256], [-3.993, -4.154, 13.184], [-10.978, -8.229, 13.273], [-4.072, -0.137, 13.182], [-10.363, -6.231, 13.169], [-10.491, -2.151, 13.024], [-3.464, 1.916, 13.178], [-3.42, -2.155, 13.188], [-6.365, -8.22, 13.259], [-6.371, -4.141, 13.146], [-13.446, -8.249, 13.176], [-6.485, -0.15, 13.203], [-6.928, -6.236, 13.04], [-7.062, -2.185, 13.1], [-6.986, -10.303, 13.411], [-6.963, 1.886, 13.109], [-8.587, -5.321, 13.651], [-8.785, -1.262, 13.53], [-8.654, -9.302, 13.599], [-1.734, -1.176, 13.564], [-11.75, -4.608, 15.322], [-14.772, -3.037, 15.083], [-12.624, -7.414, 15.179], [-16.897, -5.139, 15.398], [-14.288, -9.658, 15.38], [-17.774, -7.685, 15.421], [-15.762, -12.001, 15.276], [-19.236, -10.165, 14.648], [-17.063, -14.481, 15.281], [-20.721, -12.602, 15.395], [-12.303, -2.137, 14.383], [-9.287, -4.472, 15.602], [-14.013, -5.284, 15.392], [-10.269, -6.75, 15.168], [-15.246, -7.388, 15.128], [-12.173, -10.15, 14.34], [-16.986, -9.94, 15.374], [-13.311, -12.038, 15.519], [-18.242, -12.254, 15.511], [-14.568, -14.365, 15.379], [-13.355, -3.8, 17.352], [-9.897, -5.819, 17.399], [-14.761, -6.238, 17.365], [-11.242, -8.199, 17.422], [-16.091, -8.645, 17.307], [-12.592, -10.632, 17.288], [-17.501, -11.077, 17.406], [-14.042, -13.136, 17.41], [-18.954, -13.591, 17.288], [-15.398, -15.519, 17.413], [-10.897, -3.574, 17.419], [-14.446, -1.591, 17.371], [-12.326, -6.031, 17.257], [-15.767, -3.965, 17.272], [-13.67, -8.403, 17.375], [-17.147, -6.401, 17.423], [-15.039, -10.875, 17.35], [-18.542, -8.865, 17.386], [-16.497, -13.299, 17.372], [-19.934, -11.279, 17.319], [-11.601, -4.787, 19.399], [-15.079, -2.756, 19.399], [-12.992, -7.225, 19.399], [-16.47, -5.194, 19.399], [-14.384, -9.663, 19.399], [-17.862, -7.631, 19.399], [-15.775, -12.1, 19.399], [-19.253, -10.069, 19.399], [-17.166, -14.538, 19.399], [-20.644, -12.507, 19.399], [-12.644, -2.553, 19.399], [-9.166, -4.584, 19.399], [-14.036, -4.99, 19.399], [-10.557, -7.022, 19.399], [-15.427, -7.428, 19.399], [-11.949, -9.46, 19.399], [-16.818, -9.866, 19.399], [-13.34, -11.897, 19.399], [-18.21, -12.304, 19.399], [-14.731, -14.335, 19.399], [-13.34, -3.772, 21.419], [-9.862, -5.803, 21.419], [-14.731, -6.209, 21.419], [-11.253, -8.241, 21.419], [-16.123, -8.647, 21.419], [-12.644, -10.678, 21.419], [-17.514, -11.085, 21.419], [-14.036, -13.116, 21.419], [-18.905, -13.522, 21.419], [-15.427, -15.554, 21.419], [-10.905, -3.568, 21.419], [-14.384, -1.537, 21.419], [-12.296, -6.006, 21.419], [-15.775, -3.975, 21.419], [-13.688, -8.444, 21.419], [-17.166, -6.412, 21.419], [-15.079, -10.882, 21.419], [-18.557, -8.85, 21.419], [-16.47, -13.319, 21.419], [-19.949, -11.288, 21.419]]}, "run_times": ["search of a film's placings with PET-MAD (200 atoms): 310 s on 16 vCPUs (AMD EPYC).", "r²SCAN+rVV10 relaxation of a slab, 5 runs (80 to 200 atoms): 64 to 1,024 s each on 16 vCPUs (AMD EPYC)."]}